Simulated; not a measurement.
{"formula": "BaSiO3", "space_group": "C2/c", "property": "orbital make-up of the electronic states", "method": {"name": "r²SCAN, with Löwdin's projections of the states", "program": "our DFT code", "known_error": "In our tests on 61 crystals, our DFT code and VASP agreed within 0.05 eV on a centre and 1 point on a share nine times in ten, but another choice of orbitals often changes a share by 10 to 60% of itself, and typically moves a centre by 0.1 eV, or by 0.3 for an early metal's d and 0.7 for a metal's p."}, "notes": ["Our DFT code projects the states on free atoms' orbitals, made orthogonal by Löwdin's method, and our own script averages over energy, so counts and shares are approximate.", "A shell's centre is the mean energy of the middle 80% of its filled states, over all its element's atoms, and its marks are the means around their 10% and 90% points. Its count includes its share of the bonds, so a formally empty shell has one too.", "What a shell has below the lowest energy that is counted, as in the 2s bands of N, O and F, is left out, so its count can be short.", "Energies are from the valence-band top, and states are counted down to −12 eV, or −17 for Ba 5p. A shell may have gaps between its marks, so its centre is a mean and needn't be a level. Weight in a distant band can pull a mark far out, and the centre too.", "The shares of the highest filled and the lowest empty state are means over any states that are degenerate with them. Those within 0.3 eV can differ, since a flatter band nearby can outweigh that state.", "The empty d shell of Ba is projected on for the shares, and not for the counts.", "The d shell of Ba is wide enough to take in part of the neighbours' states, so its weight in the filled states can be too high.", "These states are calculated without spin–orbit coupling, which would split Ba 5p.", "The remaining notes are on the crystal's structure and ground state.", "The gap in r²SCAN is typically 20 to 30% too narrow, by our tests."], "caution": "Some of these results are doubtful; see the notes after them.", "structure": {"cell": {"a": 12.977, "b": 7.513, "c": 11.343, "beta": 111.82}, "sites": [["Ba", "4c", 0.25, 0.25, 0], ["Ba", "8f", 0.0879, 0.2376, 0.4991], ["Si", "4e", 0, 0.8208, 0.25], ["Si", "8f", 0.1188, 0.463, 0.2466], ["O", "4e", 0, 0.3796, 0.25], ["O", "8f", 0.0448, 0.0763, 0.8826], ["O", "8f", 0.101, 0.316, 0.748], ["O", "8f", 0.125, 0.4121, 0.1128], ["O", "8f", 0.2145, 0.4122, 0.379]], "relaxed_in": "r²SCAN", "starting_structure": "a calculated one from the Alexandria database"}, "values": {"filled_shells": {"Ba 5p": {"electrons_per_atom": 5.9, "centre_eV": -9.91, "lower_mark_eV": -10.1, "upper_mark_eV": -8.7}, "Si 3p": {"electrons_per_atom": 0.9, "centre_eV": -3.79, "lower_mark_eV": -7.1, "upper_mark_eV": -1.1}, "O 2p": {"electrons_per_atom": 5.3, "centre_eV": -2.01, "lower_mark_eV": -5.7, "upper_mark_eV": -0.4}}, "shares_within_0.3_eV_of_the_valence_band_top_percent": {"O 2p": 95, "Ba 5d": 2, "the rest": 3}, "shares_within_0.3_eV_of_the_conduction_band_bottom_percent": {"O 2p": 3, "Ba 5d": 3, "Si 3p": 1, "the rest": 93}, "shares_of_the_highest_filled_state_percent": {"O 2p": 96, "Ba 5d": 1, "the rest": 3}, "shares_of_the_lowest_empty_state_percent": {"Ba 5d": 2, "O 2p": 1, "Si 3p": 1, "the rest": 96}}, "ground_state": {"method": "r²SCAN", "program": "our DFT code", "energy_above_hull_meV_per_atom": 0, "magnetic_order": "none"}, "notes_on_the_results": {"notes": ["The highest energy at which Ba 5p holds most of the states is −9.73 eV, and the next band begins 2.30 eV above that.", "The rest of the states lies in shells that aren't named, such as most elements' outer s, or in no orbital, as between the atoms. At the conduction-band bottom it is so large that the named shells are a poor description. Most metals' empty p shells aren't projected on, so their neighbours' counts and shares take in part of that weight."]}, "run_times": {"this_property": ["Our DFT code, r²SCAN single point with density of states, 2 runs (30 atoms, 48 k-points, 486-point k-mesh for the density of states): 67 to 69 s each on 16 vCPUs (AMD EPYC).", "Of these, the runs added for the analysis of the shells (methods run: r²SCAN) used 18 vCPU-minutes.", "Of these, the runs added for the analysis of the band edges (methods run: r²SCAN) used 18 vCPU-minutes.", "A calculation may also rest on runs that weren't added for it."]}}